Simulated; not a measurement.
{"formula": "Hg3CdS4", "space_group": "I-42m", "property": "Seebeck coefficient against doping and temperature", "of": {"carriers": "holes"}, "method": {"name": "Boltzmann equation at a constant relaxation time, on r²SCAN's bands with spin–orbit coupling and without rVV10", "program": "The DFT code and BoltzTraP2 26.3.1", "known_error": "In our tests on 18 doped crystals with gaps under 1 eV in r²SCAN, it missed 76 measured coefficients by 24 μV/K in the median, and nine in ten by under 100."}, "notes": ["BoltzTraP2 interpolated the bands from 157 k-points that symmetry leaves distinct, and misses further points near the edges by about 2 meV.", "The undoped values hang on the gap, and the coefficient above all on the assumption that electrons and holes have the same relaxation time. At 300 K they hold only for a perfect crystal, since a real one's defects can outnumber so few carriers.", "Each mass is that of one parabolic band with as many holes and the same conductivity or Seebeck coefficient. Those are of the holes alone, and count the undoped crystal's own among them.", "The values without an axis are for grains of all orientations side by side.", "While one sign of carrier conducts, the coefficient depends on how the relaxation time changes with energy, and not on its length. The second set of values has scattering in proportion to the density of states, which in doped crystals missed measurements by more, nearly always falling short, and sometimes had the wrong sign.", "Doping only moves the Fermi level in the static crystal's bands, which is crude at 10²¹ per cm³. Phonon drag and polarons are left out, and whether the crystal can be so doped or so heated isn't calculated.", "The remaining notes are on the crystal's structure and ground state.", "The ground state's two gaps alone don't show whether spin–orbit coupling has inverted the bands."], "caution": "Some of these results are doubtful; see the notes after them.", "structure": {"cell": {"a": 5.883, "c": 11.767}, "sites": [["Hg", "2a", 0, 0, 0], ["Hg", "4d", 0, 0.5, 0.25], ["Cd", "2b", 0, 0, 0.5], ["S", "8i", 0.2484, 0.2484, 0.3758]], "relaxed_in": "r²SCAN+rVV10", "starting_structure": "a calculated one from the Alexandria database"}, "values": {"net_doping_per_cm3": [1e+18, 1e+19, 1e+20, 1e+21], "seebeck_coefficient_microvolt_per_K": {"300 K": [490, 363, 188, 57], "600 K": [-92, 307, 271, 105], "900 K": [-81, 48, 301, 143]}, "seebeck_coefficient_with_scattering_by_density_of_states_microvolt_per_K": {"300 K": [-379, 133, 114, 36], "600 K": [-132, -235, -25, 68], "900 K": [-80, -118, -194, 73]}, "seebeck_coefficient_by_axis_microvolt_per_K": {"a": {"300 K": [490, 363, 188, 57], "600 K": [-92, 308, 271, 105], "900 K": [-81, 48, 301, 143]}, "c": {"300 K": [490, 363, 188, 57], "600 K": [-93, 307, 270, 105], "900 K": [-82, 47, 301, 143]}}, "conductivity_over_relaxation_time_1e18_per_ohm_m_s": {"300 K": [0.034, 0.32, 3.3, 34], "600 K": [0.4, 0.42, 3.3, 33], "900 K": [1.4, 1.1, 3.4, 32]}, "conductivity_over_relaxation_time_by_axis_1e18_per_ohm_m_s": {"a": {"300 K": [0.035, 0.32, 3.3, 34], "600 K": [0.4, 0.42, 3.3, 33], "900 K": [1.4, 1.1, 3.4, 32]}, "c": {"300 K": [0.034, 0.32, 3.2, 33], "600 K": [0.4, 0.42, 3.3, 33], "900 K": [1.4, 1.1, 3.4, 32]}}, "undoped_seebeck_coefficient_microvolt_per_K": {"300 K": -262, "600 K": -130, "900 K": -90}, "undoped_seebeck_coefficient_with_scattering_by_density_of_states_microvolt_per_K": {"300 K": -250, "600 K": -110, "900 K": -75}, "undoped_seebeck_coefficient_by_axis_microvolt_per_K": {"a": {"300 K": -262, "600 K": -129, "900 K": -90}, "c": {"300 K": -262, "600 K": -130, "900 K": -91}}, "undoped_conductivity_over_relaxation_time_1e18_per_ohm_m_s": {"300 K": 0.035, "600 K": 0.5, "900 K": 1.5}, "undoped_conductivity_over_relaxation_time_by_axis_1e18_per_ohm_m_s": {"a": {"300 K": 0.035, "600 K": 0.5, "900 K": 1.5}, "c": {"300 K": 0.034, "600 K": 0.5, "900 K": 1.4}}, "undoped_carriers_of_each_sign_per_cm3": {"300 K": 5.6e+16, "600 K": 1.2e+18, "900 K": 4.8e+18}, "fermi_level_below_the_valence_band_top_eV": {"300 K": [-0.08, -0.02, 0.06, 0.22], "600 K": [-0.2, -0.12, 0.01, 0.21], "900 K": [-0.29, -0.22, -0.05, 0.19]}, "conductivity_mass_in_electron_masses": {"300 K": [0.87, 0.88, 0.86, 0.84], "600 K": [0.85, 0.85, 0.85, 0.85], "900 K": [0.86, 0.86, 0.86, 0.87]}, "seebeck_mass_in_electron_masses": {"300 K": [1.6, 1.7, 1.9, 1.9], "600 K": [1.9, 1.9, 1.9, 1.9], "900 K": [1.9, 1.9, 1.9, 1.9]}, "highest_power_factor_over_relaxation_time_1e10_W_per_m_K2_s": {"300 K": 13, "600 K": 38, "900 K": 66}, "doping_at_that_power_factor_per_cm3": {"300 K": 3e+20, "600 K": 6e+20, "900 K": 1e+21}, "seebeck_coefficient_at_that_power_factor_microvolt_per_K": {"300 K": 121, "600 K": 134, "900 K": 143}, "gap_of_these_bands_eV": 0.18}, "ground_state": {"method": "r²SCAN+rVV10", "program": "dft", "energy_above_hull_meV_per_atom": 35, "magnetic_order": "none"}, "notes_on_the_results": {"notes": ["The undoped crystal's own electrons and holes change the coefficient by 10 μV/K or more up to 10¹⁸ per cm³ at 300 K, up to 10¹⁹ at 600 K and up to 10²⁰ at 900 K, and the second set's often at heavier doping and lower temperature too. Those values, of which some even have their sign reversed, hang on the gap, and on giving electrons and holes the same relaxation time. r²SCAN usually makes a gap too narrow. HSE06 gives these bands a gap of 0.82 eV.", "The bands have a gap of 0.18 eV, against a gap of 0.24 eV without spin–orbit coupling.", "Within 0.3 eV of their top, the valence bands have maxima at Γ (one valley) and at Γ (one valley, shared by 2 bands, 0.07 eV lower).", "The highest power factor is sought among the dopings of 10¹⁷ to 10²¹ per cm³ that give the coefficient the carriers' own sign, and leave the Fermi level within 0.5 eV of the gap. At 900 K it is still rising at one of those limits.", "The remaining notes are on the crystal's structure and ground state.", "In r²SCAN+rVV10, a gap as narrow as this crystal's is often half the real one, or less."]}, "run_times": {"this_property": ["r²SCAN single point, 2 runs (8 atoms): 7 s (200 k-points) and 10 s (75 k-points) on 4 vCPUs.", "r²SCAN single point with band energies, 2 runs (8 atoms, 147 k-points): 7 s (bands at 3 k-points) and 22 s (bands at 70 k-points) on 4 vCPUs (Intel Xeon).", "r²SCAN+SOC single point with band energies, 4 runs (8 atoms, 5×5×5 k-mesh): from 14 s (bands at 27 k-points) to 27 s (bands at 78 k-points) on 16 vCPUs (AMD EPYC), summing to 77 s.", "BoltzTraP2, band interpolation and Boltzmann transport (8 atoms, 12 bands, 157 irreducible k-points): 8 s on 4 vCPUs (AMD EPYC).", "BoltzTraP2, band interpolation and search for valleys (8 atoms, 12 bands, 157 irreducible k-points): 8 s on 4 vCPUs (AMD EPYC).", "Together these used 25 vCPU-minutes."]}}